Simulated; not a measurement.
{"formula": "PbO2", "space_group": "Pbcn", "property": "thermal expansion", "method": {"name": "the quasi-harmonic approximation to first order (Grüneisen's relation), by finite displacements in r²SCAN", "program": "The DFT code for the forces and stresses, with our own scripts for the phonons and their sums", "known_error": "In our test of r²SCAN on 24 metals, mostly elements, the mean coefficient near 300 K was typically 10% from the measured one, and nine in ten were within 27%, while along an axis r²SCAN and PBEsol differed by up to 7 × 10⁻⁶/K in seven metals, and by 17 in a layered one."}, "notes": ["The phonons are frozen waves at one special wavevector, in a supercell of 48 atoms, with the crystal pulled and pushed by up to 0.8%.", "The modes and the stiffness are kept as at 0 K, so above 300 K a real crystal's coefficient usually rises further than these do.", "The full quasi-harmonic approximation, which lets the crystal soften as it swells and here, as a simplification, takes each frequency as a straight line in the strain, is no surer than the first order.", "In our test, a finer set of wavevectors typically moved the Grüneisen parameter of a group of modes by under 0.1, but by up to 0.4, and its mean frequency by up to 6%.", "The listed modes are at the volume of 0 K, and their Grüneisen parameters are for pressure from all sides. A single mode's is less sure than a group's, above all at a low frequency.", "In a metal the axes are much less sure than their mean.", "Left out are defects, melting and other changes of phase, and any anharmonicity beyond the modes' shift with strain.", "A mean coefficient is over the directions, and at one temperature unless a range is named. The bulk moduli are Reuss's bound. Those at 0 and 300 K are the static lattice's at those temperatures' volumes, so they have only the softening that comes from swelling. The modes are grouped by frequency, and their Grüneisen parameters are weighted by heat capacity. Those, the thermal pressures and any compliances are at the volume of 0 K with zero-point motion, and the mean coefficient is the thermal pressure over three times the modulus there.", "Wavevectors q are in the reciprocal axes of the conventional cell.", "The vibrations are calculated without spin–orbit coupling, which can shift them with such heavy atoms."], "caution": "The crystal's structure or ground state is in some doubt; see the notes after the results.", "structure": {"cell": {"a": 5.044, "b": 5.949, "c": 5.479}, "sites": [["Pb", "4c", 0, 0.179, 0.25], ["O", "8d", 0.2325, 0.0958, 0.5722]], "relaxed_in": "r²SCAN", "starting_structure": "a measured one from the Crystallography Open Database"}, "values": {"mean_linear_expansion_at_300_K_1e-6_per_K": 6.7, "expansion_by_axis_at_300_K_1e-6_per_K": {"a": 8.6, "b": 6.3, "c": 5.2}, "thermal_pressure_by_axis_at_300_K_MPa_per_K": {"a": 2.9, "b": 2.2, "c": 2.4}, "compliances_at_0_K_per_TPa": {"S11": 11.0, "S22": 10.6, "S33": 8.0, "S12": -5.57, "S13": -4.48, "S23": -0.56}, "mean_linear_expansion_by_temperature_1e-6_per_K": {"100 K": 2.1, "200 K": 5.0, "300 K": 6.7, "400 K": 7.6, "500 K": 8.1, "700 K": 8.6, "1000 K": 9.0, "1300 K": 9.3}, "mean_linear_expansion_from_300_to_1000_K_1e-6_per_K": 8.3, "fully_quasi_harmonic_expansion_at_300_K_1e-6_per_K": 6.8, "electrons_part_of_expansion_1e-6_per_K": 0.2, "mean_gruneisen_parameter_at_300_K": 0.97, "mean_frequency_by_third_of_the_modes_cm-1": {"lowest": 107, "middle": 274, "highest": 513}, "gruneisen_parameter_by_third_of_the_modes": {"lowest": 0.4, "middle": 1.2, "highest": 1.5}, "part_of_mean_expansion_by_third_of_the_modes_1e-6_per_K": {"lowest": 1.1, "middle": 2.8, "highest": 2.6}, "thermal_pressure_at_300_K_MPa_per_K": 2.4, "zero_point_swelling_percent_of_volume": 0.72, "volume_at_300_K_Å3_per_atom": 13.84, "density_at_300_K_g_per_cm3": 9.56, "static_bulk_modulus_GPa": 121, "bulk_modulus_at_0_K_GPa": 119, "bulk_modulus_at_300_K_GPa": 118, "heat_capacity_at_constant_pressure_at_300_K_J_per_K_mol_atoms": 20.6, "specific_heat_at_300_K_J_per_g_K": 0.258, "calculated_wavevectors": [{"at": "q = (0, 1/4, 1/2)", "modes_as_cm-1_and_gruneisen_parameter": [[68, 0.2], [68, 0.2], [68, -0.5], [68, -0.5], [96, 1.1], [96, 1.1], [116, 0.0], [116, 0.0], [131, 0.9], [131, 0.9], [166, 0.7], [166, 0.7], [182, 0.83], [182, 0.83], [191, 1.51], [191, 1.51], [236, 0.63], [236, 0.63], [277, 0.81], [277, 0.81], [371, 1.83], [371, 1.83], [390, 1.53], [390, 1.53], [410, 1.14], [410, 1.14], [463, 1.43], [463, 1.43], [504, 1.76], [504, 1.76], [522, 1.68], [522, 1.68], [577, 1.6], [577, 1.6], [605, 1.51], [605, 1.51]]}]}, "measured": ["Measured: bulk modulus 141 GPa (II).", "Measured: density 9.87 g/cm³ (scrutinyite).", "Measured: density 9.75 g/cm³ (α (columbite type)).", "Measured: heat capacity 14.87 cal/(mol K) (α (columbite)).", "Measured on PbO2 (P42/mnm): linear thermal expansion coefficient 7.9 10⁻⁶/K (298 to 366 K).", "Measured on PbO2 (rutile, P42/mnm): linear thermal expansion coefficient 8.4 10⁻⁶/K (in the basal plane, 298 K).", "Measured on PbO2 (P42/mnm): linear thermal expansion coefficient 9.3 10⁻⁶/K (along c, 300 K).", "Measured on PbO2 (P42/mnm): linear thermal expansion coefficient 8.4 10⁻⁶/K (in the basal plane, 300 K).", "Measured on PbO2 (rutile, P42/mnm): linear thermal expansion coefficient 9.3 10⁻⁶/K (along c, 298 K).", "Measured: volume 13.49 Å³/atom (diffraction)."], "ground_state": {"method": "r²SCAN", "program": "dft", "energy_above_hull_meV_per_atom": 0, "magnetic_order": "none"}, "notes_on_the_results": {"notes": ["The wavevectors were chosen by the learned potentials PET-OMAD and PET-MAD, which give 5.0 and 5.4 × 10⁻⁶/K for the mean coefficient at 300 K, on structures that the potentials relaxed and DFT didn't. To judge by them, this set may miss the mean coefficient by 0.2 × 10⁻⁶/K, and an axis by 1.5.", "Modes with a negative Grüneisen parameter cancel 3% of what the rest adds to the mean coefficient.", "In DFT the crystal has no imaginary mode at the wavevectors that were calculated for these numbers, near the volume that zero-point motion gives it. The electrons are smeared by 0.25 eV, which can hide an instability that comes from states near the Fermi level. The crystal is stable throughout the zone in the learned potentials PET-OMAD, PET-MAD and PET-OMat, on structures that the potentials relaxed and DFT didn't.", "A separate calculation of its harmonic spectrum, by frozen waves, found no imaginary mode at its own wavevectors.", "The remaining notes are on the crystal's structure and ground state.", "The ground state's bands, in r²SCAN, touch or overlap only slightly, and that functional can close a real gap."]}, "run_times": {"this_property": ["The learned potential PET-OMAD, relaxation, and quasi-harmonic phonons in supercells (12-atom unit cell): 84 s on 4 vCPUs (AMD EPYC).", "The learned potential PET-MAD, relaxation, and quasi-harmonic phonons in supercells (12-atom unit cell): 2.0 min on 4 vCPUs (AMD EPYC).", "The learned potential PET-OMat, relaxation, and quasi-harmonic phonons in supercells (12-atom unit cell): 85 s on 4 vCPUs (AMD EPYC).", "r²SCAN single point, 24 runs (12 atoms, 360 k-points): 18 to 39 s each on 4 vCPUs (AMD EPYC), summing to 12 min.", "r²SCAN single point, 30 runs (48 atoms, 48 k-points): 33 to 88 s each on 16 vCPUs (AMD EPYC), summing to 24 min.", "Together these used 7.6 vCPU-hours."]}}